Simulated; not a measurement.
{"formula": "Sr2PdAg3Ga4", "space_group": "P-4m2", "property": "electric field gradients and quadrupole couplings", "method": {"name": "r²SCAN", "program": "our DFT code", "known_error": "In our tests on 74 crystals, 83 quadrupole couplings of various elements lay typically 10% from the measured ones, and within 25% four times in five, though small ones can be far off."}, "notes": ["The gradients are for atoms at rest. Vzz is the tensor's principal value of largest size. A coupling is the size of eQVzz/h, for the isotope's tabulated quadrupole moment Q (Stone, IAEA, INDC(NDS)-0833, 2021). A site's number counts its element's sites in the structure's order.", "The gradient at Pd is what is left of large parts that cancel. In our repeats of gradients over 0.3 × 10²¹ V/m² that passed our other checks, our DFT code's and VASP's sizes differed by over a quarter at 3 of 36 sites of Pd and 12 of 55 of Pt."], "caution": "Some of these results are doubtful; see the notes after them.", "structure": {"cell": {"a": 4.437, "c": 10.857}, "sites": [["Sr", "2g", 0, 0.5, 0.2478], ["Pd", "1a", 0, 0, 0], ["Ag", "1b", 0.5, 0.5, 0], ["Ag", "2g", 0, 0.5, 0.6376], ["Ga", "1c", 0.5, 0.5, 0.5], ["Ga", "1d", 0, 0, 0.5], ["Ga", "2g", 0, 0.5, 0.8814]], "relaxed_in": "r²SCAN", "starting_structure": "a calculated one from the Alexandria database"}, "values": {"sites": {"Sr": {"Vzz_1e21_V_per_m2": 0.39, "asymmetry": 0.07, "isotope": "87Sr", "quadrupole_coupling_size_MHz": 2.86, "highest_NQR_line_MHz": 0.477}, "Pd": {"Vzz_1e21_V_per_m2": 4.09, "asymmetry": 0.0, "isotope": "105Pd", "quadrupole_coupling_size_MHz": 65.2, "highest_NQR_line_MHz": 19.6}, "Ag1": {"Vzz_1e21_V_per_m2": 5.05, "asymmetry": 0.0}, "Ag2": {"Vzz_1e21_V_per_m2": -1.43, "asymmetry": 0.13}, "Ga1": {"Vzz_1e21_V_per_m2": -5.09, "asymmetry": 0.0, "Vzz_axis": "along c", "isotope": "69Ga", "quadrupole_coupling_size_MHz": 21.1, "highest_NQR_line_MHz": 10.5}, "Ga2": {"Vzz_1e21_V_per_m2": -5.34, "asymmetry": 0.0, "Vzz_axis": "along c", "isotope": "69Ga", "quadrupole_coupling_size_MHz": 22.1, "highest_NQR_line_MHz": 11.0}, "Ga3": {"Vzz_1e21_V_per_m2": 0.9, "asymmetry": 0.03, "Vzz_axis": "at right angles to c", "isotope": "69Ga", "quadrupole_coupling_size_MHz": 3.73, "highest_NQR_line_MHz": 1.87}}}, "ground_state": {"method": "r²SCAN", "program": "our DFT code", "energy_above_hull_meV_per_atom": 64, "magnetic_order": "none"}, "notes_on_the_results": {"notes": ["At Ga3, a coarser mesh of k-points changes the gradient by 11%.", "By Löwdin's projections, Ga1's p orbital along the axis of Vzz holds 0.90 electrons, and the two across it 0.69 each on average; Ga2's p orbital along the axis of Vzz holds 0.91 electrons, and the two across it 0.69 each on average; Ga3's p orbital along the axis of Vzz holds 0.82 electrons, and the two across it 0.80 each on average. These counts move charge from anions to cations, so they compare only between sites with like neighbours, and to about 0.03 electron. In our tests such counts followed large changes of a gradient, but not always those of about 10%.", "At Sr, Pd, Ag1 and Ag2, a coarser mesh of k-points may change the gradient by up to a quarter, or by 0.04 × 10²¹ V/m² where it is small."]}, "run_times": {"this_property": ["Our DFT code, r²SCAN single point with electric field gradients (10 atoms, 1,960 k-points): 29 s on 16 vCPUs (AMD EPYC).", "Our DFT code, r²SCAN single point with electric field gradients (10 atoms, 800 k-points): 46 s on 4 vCPUs (AMD EPYC).", "Our DFT code, r²SCAN single point (10 atoms, 384 k-points): 37 s on 4 vCPUs (AMD EPYC).", "Together these used 13 vCPU-minutes."]}}